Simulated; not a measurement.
{"property": "binding of a point defect to a dislocation", "host": "Si", "host_structure": "diamond-cubic", "dislocation": "30° Shockley partial", "burgers_vector": "1/6⟨112⟩, 2.22 Å long", "line": "⟨110⟩", "glide_plane": "{111}", "form": "glide set, with its core atoms paired along the line", "defect": "interstitial Cl", "series": ["Interstitials at the 30° Shockley partial in Si, by defect", "Interstitial Cl at the dislocations of Si, by dislocation", "Interstitial Cl at the 30° Shockley partial in diamond-cubic elements, by host"], "definition": "The defect's energy in the perfect crystal less that at its best place found at the core, each over the same cell without it, so that a positive value means attraction. The defect is defined by the atoms added and removed, and may take any shape. The main value has the Fermi level at the middle of each method's own gap, and on each side the charge that HSE06 makes stable there, among those found. The cores' own bands keep their filling.", "cell": "A periodic cell of 576 atoms, 15.4 Å long along the line, has two straight dislocations of opposite sign, joined by a ribbon of intrinsic stacking fault. Each lies 18 Å from the nearest other, and the cell was strained to cancel its mean stress, except along the line. One dislocation takes the defect.", "method": "Plane-wave PAW DFT in our DFT code, at 0 K, with no vibrations or spin–orbit coupling. Every run has a cutoff of 330 eV (the middle of its fade, and below the program's default for many elements) and Gaussian smearing of 0.01 eV. r²SCAN relaxed the structures, at its own lattice. The values in HSE06 and a dielectric-dependent r²SCAN hybrid (8.5% exact exchange, which is 1/ε∞ in r²SCAN) are single points on those. Each supercell's energy follows our DFT code's search for lower electronic states, magnetic ones included. The reference is a perfect supercell of 576 atoms with the same length along the line. Forces are under 0.02 eV/Å, at the k-point (¼, ¼, ¼). Charged cells have Kumagai and Oba's correction, with r²SCAN's static permittivity (a mean of 11.7), and the two cells are aligned by the potential at the atoms farthest from the cores. A charge counts only where our own test finds its carriers bound to the defect, and not spread through the cell or along a core. A carrier that only a hybrid's own relaxation would trap is missed.", "search": "At the core the learned potential PET-MAD made 96 relaxations, from unlike hollows and other places and from random leaps. At each charge of the main search another learned potential relaxed 76 starts. DFT relaxed 8 structures: the lowest of those, and at other charges its own lowest. The perfect crystal was searched likewise, with 7 in DFT.", "known_errors": "This kind of calculation missed its small check against measurements. In Si, r²SCAN binds neutral O 44% and neutral B 90% more strongly than measured, and neutral Au 53% more weakly, though measurements average over sites. A weaker check of sites, mostly against images of nitride alloys, passed with 9 of 10: in eight cases in GaN, AlN and diamond (four from one experiment) r²SCAN puts the solute on the observed side of the core, as its size alone would, and in GaN it picks the dislocation that gathers more Al, but not the one that gathers more Mg. Binding energies in other hosts, and the charge levels, are unchecked. In 15 repeats, a cell with 1.8 times the atoms changed r²SCAN's binding by 0.025 eV (3%) on average, and by up to 0.08 eV (20%) for a charged dopant in GaAs. In 5, a longer line changed it by 0.016 eV (1%) on average. In 29 random cases, two searches from different seeds, one twice as wide and neither with exchanges of atoms, gave main values within 0.05 eV in 25. For a vacancy and an interstitial in SiC they differed by 0.6 and 0.7 eV (19 and 66%). In 6 cases the energy at some charge differed by over 0.1 eV, so the other charges and the levels are less sure. On 67 bindings in 14 semiconductors, r²SCAN in VASP differed by 0.024 eV (2%) on average, and at most by 0.18 eV (43%), for Cu in InP. That leaves out five in which VASP ended in another spin state, and those in which it gave no value. In 58 tests of r²SCAN, PBEsol and RPBE on small cells, these settings gave forces within 0.5% of those at 600 eV with the default cores.", "charge": {"at_the_core": -1, "in_the_perfect_crystal": 1}, "binding_energy_eV": {"r²SCAN": 2.2, "HSE06": 2.01, "dielectric-dependent r²SCAN hybrid": 2.16}, "agreement": "All find attraction. They span 0.19 eV, or 9% of their mean size.", "by_charge": {"+1": {"r²SCAN at the core": "2 Si at 2.21–2.22 Å, 0.0 μB", "r²SCAN in the perfect crystal": "2 Si at 2.14 Å, 0.0 μB", "binding_eV": {"r²SCAN": 1.7, "HSE06": 1.67}}, "0": {"r²SCAN at the core": "leaves holes in a band", "r²SCAN in the perfect crystal": "2 Si at 2.16–2.17 Å, 1.0 μB"}, "−1": {"r²SCAN at the core": "8 Si at 2.56–3.16 Å, 0.0 μB", "r²SCAN in the perfect crystal": "leaves electrons in a band"}}, "charge_levels": {"about": "Transitions between the charges that count, in eV above the perfect crystal's valence edge, so with no shallow, hydrogen-like ones. HSE06 has only the charges that r²SCAN makes stable in or near its gap, at the core or in the crystal. The core's are given only within the window in which the clean core stays neutral, as judged by the clean array's bands and by opening a bond to trap two carriers.", "r²SCAN": {"crystal's_gap": 0.77, "in_the_perfect_crystal": {"+1/0": 0.74}, "window": [0.14, 0.73], "at_the_core": "none found", "binding_eV_with_the_Fermi_level_at_the_window's_ends": [1.71, 2.89]}, "HSE06": {"crystal's_gap": 1.15, "in_the_perfect_crystal": {"+1/0": 1.1}, "window": [0.16, 1.11], "at_the_core": {"+1/−1": 0.41}, "binding_eV_with_the_Fermi_level_at_the_window's_ends": [1.67, 3.07]}}, "structures_in_r²SCAN": {"about": "Of the main states. Atoms are given in Å from the guest, with z along the line, and at the core y normal to {111}. The crystal's nearest neighbours are 2.36 Å apart. An interstitial's clean site is the six nearest atoms of the clean cell. A Löwdin charge depends on its basis, and suits only a comparison of the two places.", "clean_core": {"period_ang": 7.7, "in_7.70_ang_of_line": {"rings_of_3_4_5_or_7_atoms": {"5": 3}, "atoms_without_their_four_usual_neighbours": {}}, "shortest_and_longest_bonds_ang": {"Si–Si": [2.31, 2.46]}, "least_and_greatest_bond_angle_deg": [90, 126]}, "at_the_core": {"ang_from_the_core's_middle": 0.1, "side": "level with its middle", "clean_site's_Voronoi_volume_percent_over_the_crystal's": 3.2, "electron's_potential_energy_at_the_clean_site_over_the_far_atoms'_eV": -0.02, "nearest_atoms": "8 Si at 2.56–3.16 Å", "host_atoms_that_moved_over_0.3_bonds": 0, "Lowdin_charge_e": -0.33, "moment_added_to_the_cell_muB": 0.0, "charge_correction_eV": 0.07, "atoms": ["Cl 0.00 0.00 0.00", "Si -1.93 -0.12 -1.68", "Si 1.93 -0.15 1.71", "Si 0.02 0.81 -2.75", "Si 0.00 0.81 2.77", "Si 2.09 -0.15 -2.32", "Si -2.08 -0.13 2.33", "Si 3.07 0.62 -0.27", "Si -3.08 0.61 0.29", "Si 1.70 -2.48 1.24", "Si -1.78 -2.46 -1.20", "Si -0.58 -3.20 0.81", "Si 0.02 3.04 -1.98", "Si 0.01 3.05 2.04", "Si -1.05 3.71 0.05", "Si 1.72 -2.49 -2.66", "Si -1.78 -2.46 2.67"]}, "in_the_perfect_crystal": {"nearest_atoms": "2 Si at 2.14 Å", "host_atoms_that_moved_over_0.3_bonds": 2, "Lowdin_charge_e": 0.0, "moment_added_to_the_cell_muB": 0.0, "charge_correction_eV": 0.06, "atoms": ["Cl 0.00 0.00 0.00", "Si -0.01 1.98 0.81", "Si 0.01 -1.98 0.81", "Si 1.18 -2.27 -1.24", "Si -1.18 2.27 -1.24", "Si 2.31 2.16 0.81", "Si -2.31 -2.16 0.81", "Si 0.00 -1.20 -3.04", "Si 0.00 1.20 -3.04", "Si -3.28 -1.18 -1.13", "Si 3.28 1.18 -1.13", "Si -1.17 2.07 2.81", "Si 1.17 -2.07 2.81", "Si 3.30 -1.21 -1.12", "Si -3.30 1.21 -1.12"]}}, "run_times": ["r²SCAN relaxation of the host alone in the dipole's cell, with a search for lower electronic states, in our DFT code (576 atoms): 293 s on 32 vCPUs (AMD EPYC).", "a search of a defect's sites and shapes, with the learned potential PET-MAD, 2 runs (576 atoms): 253 to 348 s each on 16 vCPUs (AMD EPYC).", "r²SCAN relaxation of the defect in the dipole's cell, with a search for lower electronic states, in our DFT code, 8 runs (577 atoms): 25 to 67 s each on one H100.", "relaxations with a learned potential, and not DFT, 10 runs (577 atoms): 8 to 16 s each on one shared H100.", "r²SCAN relaxation of the host after the guest has left, in the dipole's cell, with a search for lower electronic states, in our DFT code (576 atoms): 26 s on one H100.", "HSE06 single point of the defect in the dipole's cell, with a search for lower electronic states, in our DFT code, 2 runs (577 atoms): 47 to 51 s each on one H100.", "HSE06 single point of the host alone in the dipole's cell, with a search for lower electronic states, in our DFT code (576 atoms): 46 s on one H100.", "r²SCAN relaxation of carriers that the clean core traps, in the dipole's cell, with a search for lower electronic states, in our DFT code, 2 runs (576 atoms): 335 to 360 s each on 32 vCPUs (AMD EPYC).", "dielectric-dependent r²SCAN hybrid single point of the defect in the dipole's cell, with a search for lower electronic states, in our DFT code (577 atoms): 66 s on one H100.", "dielectric-dependent r²SCAN hybrid single point of the host alone in the dipole's cell, with a search for lower electronic states, in our DFT code (576 atoms): 57 s on one H200.", "r²SCAN relaxation of the host alone in the perfect supercell, with a search for lower electronic states, in our DFT code (576 atoms): 321 s on 32 vCPUs (AMD EPYC).", "r²SCAN relaxation of the defect in the perfect supercell, with a search for lower electronic states, in our DFT code, 7 runs (577 atoms): 333 to 1,174 s each on 32 vCPUs (AMD EPYC).", "HSE06 single point of the defect in the perfect supercell, with a search for lower electronic states, in our DFT code, 2 runs (577 atoms): 44 to 52 s each on one H200.", "HSE06 single point of the host alone in the perfect supercell, with a search for lower electronic states, in our DFT code (576 atoms): 47 s on one H100.", "dielectric-dependent r²SCAN hybrid single point of the defect in the perfect supercell, with a search for lower electronic states, in our DFT code (577 atoms): 55 s on one H200.", "dielectric-dependent r²SCAN hybrid single point of the host alone in the perfect supercell, with a search for lower electronic states, in our DFT code (576 atoms): 56 s on one H200."]}